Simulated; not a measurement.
{"material": "amorphous Sn₄₈Zn₃₇Ge₁₅ oxide", "nominal_atomic_percent": {"Ge": 5.7, "O": 61.98, "Sn": 18.25, "Zn": 14.07}, "how_its_cells_were_made": "The learned potential PET-MAD-S 1.6 cooled 6 melts of about 100 atoms (starting temperature 3200 to 3900 K) at 70 to 86 K/ps, with its pressure corrected to DFT's, to 45% of their starting temperature, and then to 300 K in a few ps. VASP, in r²SCAN+rVV10 without spin, then relaxed each glass's atoms and volume at 0 K. Springs kept the hot anions from pairing. So fast a quench leaves more disorder than a real glass has, and the composition may really crystallise or unmix.", "cell": "Number 6 of 6. One cell's values scatter about the glass's.", "atoms_in_the_cell": {"Ge": 5, "O": 60, "Sn": 18, "Zn": 14}, "structure": {"method": "A learned potential's quench, last relaxed in r²SCAN+rVV10 by our DFT code.", "cubic_cell_side_angstrom": 10.594, "positions_angstrom": {"Ge": [[1.11, 9.85, 6.67], [7.62, 8.99, 3.21], [8.16, 8.7, 9.35], [6.73, 8.78, 6.7], [0.62, 6.04, 6.05]], "O": [[7.66, 7.31, 7.04], [5.52, 6.02, 5.05], [8.91, 3.66, 3.31], [9.11, 6.08, 1.12], [2.04, 9.36, 2.54], [7.34, 8.39, 4.87], [10.0, 2.05, 8.14], [5.26, 3.11, 6.84], [9.26, 8.66, 2.81], [8.36, 4.31, 9.15], [3.96, 7.61, 8.67], [8.96, 10.22, 8.8], [1.98, 9.64, 5.16], [6.54, 6.58, 10.17], [4.29, 8.9, 0.33], [0.48, 7.78, 5.73], [0.33, 4.48, 10.17], [9.61, 5.68, 5.09], [6.27, 8.16, 2.38], [2.67, 2.81, 8.68], [8.38, 1.75, 5.36], [4.99, 8.69, 6.43], [0.38, 9.64, 0.56], [6.26, 2.58, 3.34], [1.5, 5.45, 4.65], [2.55, 3.34, 6.2], [0.89, 4.25, 2.4], [3.4, 7.34, 4.52], [10.1, 10.45, 6.21], [2.93, 5.38, 9.67], [0.49, 7.0, 2.64], [4.67, 10.17, 3.47], [0.47, 1.58, 0.02], [6.61, 9.02, 8.58], [5.45, 3.73, 9.7], [9.53, 7.57, 9.32], [3.11, 6.41, 1.83], [6.97, 10.48, 6.38], [5.36, 5.61, 7.72], [5.35, 1.48, 0.82], [8.08, 8.66, 0.51], [1.22, 7.08, 0.09], [1.23, 9.16, 8.27], [2.0, 1.63, 3.32], [7.89, 6.14, 3.33], [9.92, 0.94, 2.78], [7.27, 0.13, 3.13], [1.93, 0.81, 7.03], [3.88, 4.09, 3.76], [3.28, 3.51, 1.05], [5.62, 5.31, 1.93], [4.38, 0.77, 8.8], [0.24, 2.82, 5.14], [7.27, 1.99, 8.37], [2.88, 0.66, 0.8], [8.25, 2.31, 0.71], [0.24, 5.08, 7.48], [7.55, 4.49, 6.22], [4.38, 1.3, 5.34], [2.36, 6.36, 7.05]], "Sn": [[6.68, 3.94, 7.96], [8.51, 0.89, 7.22], [8.13, 1.96, 2.72], [10.03, 7.95, 0.99], [1.88, 5.08, 0.81], [1.56, 8.02, 4.01], [4.83, 5.88, 9.62], [9.83, 5.4, 3.0], [4.57, 10.34, 1.59], [3.69, 2.16, 10.23], [3.72, 1.84, 7.14], [1.91, 3.51, 4.18], [4.23, 6.88, 6.53], [9.69, 2.92, 9.96], [4.38, 6.04, 3.34], [1.04, 0.59, 1.75], [7.6, 6.31, 5.3], [7.13, 6.6, 1.45]], "Zn": [[9.03, 3.6, 5.34], [9.68, 5.72, 9.02], [0.24, 10.52, 9.42], [3.09, 0.33, 4.29], [2.18, 4.56, 7.98], [4.99, 3.37, 2.08], [6.7, 2.03, 10.17], [0.85, 2.49, 6.97], [6.04, 0.51, 4.69], [5.35, 3.25, 4.96], [4.66, 9.41, 9.01], [2.58, 8.18, 1.01], [1.98, 7.44, 8.85], [10.17, 1.01, 4.66]]}}, "density": {"method": "The volume that VASP's r²SCAN+rVV10 gave after the learned potential's quench.", "known_error": "It was 4% from the measured density (root mean square) in 45 oxide glasses and dense films.", "g_per_cm3": 6.11}, "thermal_conductivity": {"method": "Calculated by the harmonic theory of Allen and Feldman, in r²SCAN+rVV10 without spin, by our plane-wave PAW DFT code. That relaxed the cell's atoms again at its volume, to 0.003 eV/Å, and found its force constants by perturbation theory, at 500 eV and Γ. They were interpolated to 4×4×4 wavevectors, with the long-ranged forces of the Born charges. A mode's diffusivity sums its couplings to the others by the heat flux, and we gave that sum's delta function a Gaussian's standard deviation of 1.1 meV, which is four spacings of the lower half of the modes. The modes have Bose–Einstein statistics, and the structure is frozen at every temperature. Anharmonicity, the long free paths of sound waves, any electrons' heat and a film's interfaces are left out.", "known_error": "It usually reads low, and it failed its check on films. For about 55 bulk oxide glasses at room temperature, it gave a median 0.8 of the measured value, and 0.65 to 1.1 for eight in ten. About a quarter of those were measured as diffusivities, which we multiplied by our own heat capacities. For 19 oxide and nitride films the median was 0.8 too, but that range was 0.5 to 1.6, and it predicted the changes between one laboratory's films no better than assuming none. In–Zn and In–Ga–Zn oxides read 0.45 to 0.75, and no oxide of Hf or Zr could be checked. Other temperatures are nearly unchecked, and the cold values can be much lower still, as Si₃N₄'s was at 100 K.", "cautions": ["Some of these results are doubtful; see the notes after them."], "at_300_k_w_per_m_k": 0.833, "along_x_y_and_z_at_300_k_w_per_m_k": [0.844, 0.797, 0.858], "by_temperature_w_per_m_k": {"100 K": 0.475, "150 K": 0.624, "200 K": 0.722, "250 K": 0.788, "300 K": 0.833, "400 K": 0.888, "500 K": 0.918, "600 K": 0.936}, "notes_on_the_results": {"cautions": ["In this cell, some interpolated modes away from Γ are imaginary, and are left out."]}}, "dielectric_response": {"method": "Perturbation theory in r²SCAN+rVV10 by our DFT code, on a shifted 2×2×2 mesh, with the ions' part from the harmonic modes at Γ. One soft mode can dominate that part in a cell.", "known_error": "These weren't themselves checked against measurements. In 356 oxide cells both constants were a median 2% above those of a method in VASP, whose static constant erred by about 25% against measured oxides. That one was 1.6 to 1.8 times too high for five of nine films with much La or Zr, and only 0.4 to 0.6 of the four highest measured constants, those of Nb₂O₅, SrTa₂O₆, LaLuO₃ and a bismuth borate.", "electronic_dielectric_constant": 4.2, "static_dielectric_constant": 15.6, "mean_born_charges_e": {"Ge": 3.6, "O": -2.04, "Sn": 4.09, "Zn": 2.2}}, "run_times": ["r²SCAN+rVV10 relaxation, perturbation theory with a field and Allen–Feldman sums in our DFT code (97 atoms): 528 s on 16 vCPUs (AMD EPYC)."]}